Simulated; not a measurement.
{"title": "CH₃F breaking its C–F bond, on bare bixbyite Y₂O₃(111)", "sort": "an etchant's dissociation", "process": "chemical etching, by neutral molecules or atoms in a vacuum, with no ions, light or solvent", "equation": "the surface + CH₃F(g) → CH₃ (on 1 O) + F (on 3 Y)", "notation": "A star marks an atom that is bound to the rest of the solid, a dot a dangling bond, and (g) one molecule or atom in the gas.", "surface": "bare bixbyite Y₂O₃(111).", "molecules": ["CH₃F, fluoromethane"], "series": [{"series": "A molecule breaks one of its bonds on a bare surface (the surface: bare bixbyite Y₂O₃(111))", "what_changes": "the etchant", "here": "CH₃F"}, {"series": "A molecule breaks one of its bonds on a bare surface (the etchant: CH₃F)", "what_changes": "the surface and its site", "here": "bare bixbyite Y₂O₃(111)"}], "method": {"slab": "The slab was cut from the bulk crystal, with 3 trilayers, of which the lowest is held. Its back is bare and relaxed. For this record DFT relaxed all but the 40 held atoms of the slab's 120 (Y₄₈O₇₂), in a periodic cell of 14.97 by 14.97 Å at 120° (1.94 nm²) that is 25 Å high. The cell's sides and the held atoms' places were set beforehand, with our DFT code, another plane-wave PAW code.", "dft": "Plane-wave PAW DFT in VASP 6.6.1, with a cutoff of 500 eV, the Γ point alone, Gaussian smearing of 0.01 eV and a dipole correction. Each gas is one molecule in a box, at the same cutoff. The PAW datasets are VASP's C_GW_new, F_GW_new, H_GW, O_GW_new and Y_sv, whose projectors are applied in real space on slabs. Structures were converged on r²SCAN+rVV10's own forces, to 0.03 eV/Å unless a doubt says otherwise, by our optimiser, in which a learned potential only chooses the next point. Each energy is then a single point from a fresh start, with its total moment held at a whole number. Where a closed shell on a slab had orbitals that polarise easily, or a narrow gap, a start with opposed moments was tried too, and a triplet if that won, if the gap was narrow or, in r²SCAN+rVV10, if one atom had filled and empty levels close together. A molecule with a small gap was tried at other total moments. Other methods began from r²SCAN+rVV10's moments, and on a slab kept an open shell's total. The lowest state is given, and that search can miss a lower one. The values in HSE06-D3(BJ), rev-vdW-DF2 and RPBE are such single points on r²SCAN+rVV10's structures, and not those methods' own minima or saddles. RPBE has no dispersion term, so can put a state that dispersion binds, as it does a large adsorbed molecule, far too high. Short launches in RPBE start each run, seed its spins, and print the charges of r²SCAN+rVV10's orbitals, which they then hold still. Their energies and forces, of which VASP can warn, aren't used. HSE06's exact exchange is on VASP's coarser grid (PRECFOCK = Fast), which by an estimate puts about 1% of such cases off by 0.02 to 0.05 eV, or over 10% of a small value.", "search": "Paths were searched with the potential PET-MAD (PET-MAD-S 1.6, learned from r²SCAN without spin), with D3(BJ) added. From 9 choices of reacting atoms it relaxed 112 poses with the bonds half made, tried to climb from 16 of them to saddles, and drove the bonds from 10 other starts, and found 10 paths, repeats included. 4 of the lowest paths were then tried in DFT. The record gives one that runs downhill from the gas if there is one, and otherwise the lowest, preferring those without side reactions. Each saddle has a negative curvature in DFT, and was followed down on both sides. A lower path, or another reaction altogether, may exist. Any barrier between the gas and the path's start wasn't searched for in DFT. Beside those counts, a second search from 40 new starts, with another learned potential, offered DFT no further path. The lowest product was sought from poses of the whole gas, and then by 183 relaxations in another learned potential, with the fragments set down at random sites or as in like cases' products. DFT relaxed 3 of the forms that those searches gave. The times that are listed leave out those searches' runs on the potentials.", "zero_point_terms": "They are harmonic, from the vibrations of 13 atoms at and around the reacting bonds, with all the others held. DFT's are from central differences of 0.03 Å, which soften the turning of an X–H, so that a free H₂'s or HF's reads up to about 200i cm⁻¹. "}, "known_errors": ["This sort of step hasn't been checked against measurements. Where 17 saddles from the same search were set against experiments, mostly for small molecules on silicon and metals, r²SCAN+rVV10's energy from the gas was off by 0.38 eV on average (70% of their mean size), and too low in 16. These checks, and any counts of repeated searches, are from calculations in our DFT code, another code. The quickest 26 of 28 steps that were searched afresh in both codes had the same sort of outcome, though in one a search found only a part of the path. Their r²SCAN+rVV10 barriers and other energies differed by a mean 0.018 eV (under 2%), and by at most 0.05 eV but for two reaction energies (0.13 and 0.28 eV), whose searches probably found different products. The other 2 weren't compared.", "In a random 44 steps with a whole barrier, a harder search from another seed moved that by a mean 0.04 eV (3%), and lowered no highest saddle by over 0.05 eV, but in two it found only a barrier 0.3 or 0.5 eV (5 or 48%) higher. Of eight with a partial or stray path, it lowered one by 1.05 eV (75% of those barriers' mean). Of 11 with no barrier, it gave a saddle in one. ", "Energies are electronic ones, extrapolated to no smearing, with no zero-point, thermal or entropy terms and no spin–orbit coupling. They hold for this slab and coverage, and the slab's size wasn't varied for this case.", "The usual search tries only some starts, at nearby pairs of sites, so for a dissociation it can miss a much easier route, such as an attack from another side or by a farther atom."], "reacting_bonds": {"mechanism_searched": "One C–F bond parts. The halves were drawn towards open atoms of the surface, but are free to end anywhere, or to part further.", "site_and_mechanism": "with F drawn to Y and C to O", "bonds_to_break": ["F125–C121"], "pairs_that_the_search_drew_together": ["Y103–F125", "O118–C121"]}, "outcome": "One saddle was found on the path.", "values": [{"quantity": "barrier", "definition": "The energy of the saddle less that of the path's start.", "eV": {"r²SCAN+rVV10": 1.5, "HSE06-D3(BJ)": 1.79, "rev-vdW-DF2": 1.37, "RPBE": 1.49}, "agreement": "The slab's 3 methods with dispersion span 0.42 eV, or 28% of r²SCAN+rVV10's value.", "zero_point_term_to_add_eV": {"r²SCAN+rVV10": -0.09}}, {"quantity": "saddle's energy from the gas", "definition": "The energy of the saddle less that of the reactants apart. It's negative where the saddle lies below the gas's level.", "eV": {"r²SCAN+rVV10": 0.71, "HSE06-D3(BJ)": 1.08, "rev-vdW-DF2": 0.67, "RPBE": 1.23}, "agreement": "The slab's 3 methods with dispersion agree on the sign, and span 0.41 eV, or 58% of r²SCAN+rVV10's value. RPBE, without dispersion, has the same sign as r²SCAN+rVV10.", "zero_point_term_to_add_eV": {"r²SCAN+rVV10": -0.05}}, {"quantity": "reverse barrier", "definition": "The energy of the saddle less that of the path's end.", "eV": {"r²SCAN+rVV10": 3.72, "HSE06-D3(BJ)": 4.0, "rev-vdW-DF2": 3.49, "RPBE": 3.47}, "agreement": "The slab's 3 methods with dispersion span 0.51 eV, or 14% of r²SCAN+rVV10's value.", "zero_point_term_to_add_eV": {"r²SCAN+rVV10": -0.06}}, {"quantity": "adsorption energy", "definition": "The energy of the path's start less that of the reactants apart. It's negative where the gas binds, before it reacts. Only places near the reacting sites were searched.", "eV": {"r²SCAN+rVV10": -0.79, "HSE06-D3(BJ)": -0.71, "rev-vdW-DF2": -0.7, "RPBE": -0.26}, "agreement": "The slab's 3 methods with dispersion agree on the sign, and span 0.09 eV, or 11% of r²SCAN+rVV10's value. RPBE, without dispersion, has the same sign as r²SCAN+rVV10.", "zero_point_term_to_add_eV": {"r²SCAN+rVV10": 0.03}}, {"quantity": "reaction energy", "definition": "The energy of the path's end less that of the reactants apart. It's negative where the step releases energy. The product is the minimum in which this path ends, and may not be the lowest.", "eV": {"r²SCAN+rVV10": -3.01, "HSE06-D3(BJ)": -2.93, "rev-vdW-DF2": -2.81, "RPBE": -2.24}, "agreement": "The slab's 3 methods with dispersion agree on the sign, and span 0.20 eV, or 7% of r²SCAN+rVV10's value. RPBE, without dispersion, has the same sign as r²SCAN+rVV10.", "zero_point_term_to_add_eV": {"r²SCAN+rVV10": 0.01}}], "rate_constants": {"about": "log₁₀ of rates in s⁻¹ over one saddle at one site, by harmonic transition-state theory. Each takes its method's energies, and r²SCAN+rVV10's quantum vibrations of the atoms that the zero-point terms cover, with those under 50 cm⁻¹ raised to that. The spread is that of the methods with dispersion. It isn't the whole error, since tunnelling, other paths, anharmonic motion and the other atoms' entropy are left out. None is given where a barrier is too low for the theory, or from a molecule that the method binds by under 3kT. They haven't been checked against measurements, and aren't rates of growth or etching.", "tables": [{"of": "From the gas over the saddle. It's for a free site and an ideal gas at 1 Torr, and holds while adsorbed molecules mostly desorb again. None is given where they would mostly fill the site.", "rates": [{"celsius": 250, "log10_per_second": {"r²SCAN+rVV10": -4.4, "HSE06-D3(BJ)": -7.9, "rev-vdW-DF2": -4.0, "RPBE": -9.3}, "spread_in_decades": 3.9}, {"celsius": 600, "log10_per_second": {"r²SCAN+rVV10": -1.3, "HSE06-D3(BJ)": -3.5, "rev-vdW-DF2": -1.1, "RPBE": -4.3}, "spread_in_decades": 2.4}]}, {"of": "From the path's start over the saddle. The molecule can desorb instead, so this doesn't rank gases by how readily they react.", "rates": [{"celsius": 25, "log10_per_second": {"r²SCAN+rVV10": -11.9, "HSE06-D3(BJ)": -16.7, "rev-vdW-DF2": -9.7, "RPBE": -11.7}, "spread_in_decades": 7.0}, {"celsius": 250, "log10_per_second": {"r²SCAN+rVV10": -1.5, "HSE06-D3(BJ)": -4.3, "rev-vdW-DF2": -0.3, "RPBE": -1.4}, "spread_in_decades": 4.0}, {"celsius": 600, "log10_per_second": {"r²SCAN+rVV10": 4.1, "HSE06-D3(BJ)": 2.4, "rev-vdW-DF2": 4.8, "RPBE": 4.1}, "spread_in_decades": 2.4}]}, {"of": "Backwards from the path's end over the saddle.", "rates": [{"celsius": 25, "log10_per_second": {"r²SCAN+rVV10": -50.0, "HSE06-D3(BJ)": -54.7, "rev-vdW-DF2": -45.9, "RPBE": -45.7}, "spread_in_decades": 8.8}, {"celsius": 250, "log10_per_second": {"r²SCAN+rVV10": -23.3, "HSE06-D3(BJ)": -26.0, "rev-vdW-DF2": -21.0, "RPBE": -20.9}, "spread_in_decades": 5.0}, {"celsius": 600, "log10_per_second": {"r²SCAN+rVV10": -9.1, "HSE06-D3(BJ)": -10.7, "rev-vdW-DF2": -7.7, "RPBE": -7.6}, "spread_in_decades": 3.0}]}]}, "notes": ["A separate search over sites and conformers found no product of this equation alone that lies more than 0.05 eV below this path's."], "states": {"about": "All of these are r²SCAN+rVV10's, unless a key names another method. An atom's number is its place in the cell, and a bonded neighbour is any atom within about 1.3 times the sum of the covalent radii, which at a saddle can be a mere contact. Energies count from the surface before the step, with any arriving gas far away. An imaginary wavenumber is from DFT's curvature along a direction that the optimiser's model gave, so its size is roughly a lower limit. Stiff vibrations are the harmonic ones above 1300 cm⁻¹, of the atoms around the reacting bonds alone. A slab's gap and edges are those of the whole thin slab at its k-points, surface states and underside included, so they aren't the material's own. Where a molecule has no bound empty level, its LUMO is a state of its box. The dipole is the whole cell's, and is positive where its positive end is on top. Bader's charges are from VASP's smooth valence density, in basins that critic2 found, and in tests lay up to 0.23 e from those of our DFT code (about 6% of Si's, and 10% of H's). ", "in_order": [{"state": "the surface before the step", "is": "a minimum", "bonded_neighbours_Å": {"Y103": "O83 2.17, O118 2.18, O115 2.23, O85 2.26, O88 2.30", "O118": "Y103 2.18, Y95 2.20, Y100 2.21"}, "bader_charges_e": {"Y103": 2.17, "O118": -1.43}, "gap_eV": {"r²SCAN+rVV10": 3.49, "HSE06-D3(BJ)": 4.36}, "band_edges_from_the_vacuum_eV": {"r²SCAN+rVV10": {"highest_filled": -5.72, "lowest_empty": -2.22}, "HSE06-D3(BJ)": {"highest_filled": -6.38, "lowest_empty": -2.01}}, "dipole_e_Å": -0.02}, {"state": "the arriving gas", "is": "a molecule of CH₃F", "lengths_Å": {"F125–C121": 1.39}, "stiff_vibrations_per_cm": [1467, 1481, 1483, 3018, 3108, 3110], "bonded_neighbours_Å": {"C121": "H124 1.09, H122 1.09, H123 1.09, F125 1.39", "F125": "C121 1.39"}, "bader_charges_e": {"C121": 0.56, "F125": -0.67}, "homo_lumo_gap_eV": {"r²SCAN+rVV10": 8.3, "HSE06-D3(BJ)": 9.04}}, {"state": "the path's start", "is": "a minimum", "energy_eV": -0.79, "lengths_Å": {"F125–C121": 1.44, "Y103–F125": 3.0, "O118–C121": 3.17}, "stiff_vibrations_per_cm": [1444, 1455, 1506, 3022, 3135, 3166], "bonded_neighbours_Å": {"Y103": "O83 2.18, O118 2.20, O115 2.24, O85 2.25, O88 2.29", "O118": "Y103 2.20, Y95 2.22, Y100 2.23", "C121": "H124 1.09, H123 1.09, H122 1.09, F125 1.44", "F125": "C121 1.44, Y97 2.65"}, "bader_charges_e": {"Y103": 2.18, "O118": -1.43, "C121": 0.35, "F125": -0.7, "sum over the atoms from the gas": -0.04}, "gap_eV": {"r²SCAN+rVV10": 3.5, "HSE06-D3(BJ)": 4.37}, "dipole_e_Å": 0.29, "other_bonds_since_the_reactants": "Y97–F125 formed"}, {"state": "the saddle", "is": "a saddle", "energy_eV": 0.71, "lengths_Å": {"F125–C121": 2.06, "Y103–F125": 2.37, "O118–C121": 2.4}, "imaginary_wavenumber_per_cm": 536, "stiff_vibrations_per_cm": [1420, 1443, 3072, 3251, 3310], "bonded_neighbours_Å": {"Y103": "O85 2.25, O115 2.25, O83 2.25, O88 2.26, O118 2.26, F125 2.37", "O118": "Y95 2.26, Y103 2.26, Y100 2.29", "C121": "H122 1.08, H124 1.08, H123 1.09", "F125": "Y103 2.37, Y97 2.65"}, "bader_charges_e": {"Y103": 2.22, "O118": -1.3, "C121": 0.0, "F125": -0.75, "sum over the atoms from the gas": -0.23}, "gap_eV": {"r²SCAN+rVV10": 1.62, "HSE06-D3(BJ)": 2.63}, "dipole_e_Å": 0.33, "other_bonds_since_the_reactants": "Y97–F125 formed"}, {"state": "the path's end", "is": "a minimum", "energy_eV": -3.01, "lengths_Å": {"F125–C121": 4.06, "Y103–F125": 2.4, "O118–C121": 1.43}, "stiff_vibrations_per_cm": [1479, 1481, 1498, 2953, 3016, 3031], "bonded_neighbours_Å": {"Y103": "O88 2.18, O115 2.22, O85 2.25, O83 2.28, O118 2.43, F125 2.40", "O118": "C121 1.43, Y95 2.38, Y100 2.39, Y103 2.43", "C121": "H124 1.10, H122 1.10, H123 1.10, O118 1.43", "F125": "Y103 2.40, Y99 2.45, Y97 2.68"}, "bader_charges_e": {"Y103": 2.24, "O118": -1.31, "C121": 0.6, "F125": -0.86, "sum over the atoms from the gas": -0.34}, "gap_eV": {"r²SCAN+rVV10": 3.51, "HSE06-D3(BJ)": 4.38}, "dipole_e_Å": 0.13, "other_bonds_since_the_reactants": "Y97–F125 and Y99–F125 formed"}]}, "structures": {"about": "Positions in Å of the reacting groups and the atoms that hold them, with the vacuum along +z. The minima and saddles are r²SCAN+rVV10's. The slab is periodic in its plane, so two bonded atoms may be printed a cell apart.", "the path's start": "O83 13.20 0.93 11.98; O85 11.14 -1.82 12.20; O88 9.46 0.74 12.40; Y95 13.10 -2.96 12.97; Y97 9.68 -3.37 12.82; Y99 7.38 0.07 13.01; Y100 14.96 0.00 13.29; Y103 11.54 0.16 13.17; O115 11.37 2.32 13.75; O118 13.15 -1.04 14.07; C121 10.89 -2.16 16.00; H122 11.85 -1.66 15.84; H123 11.01 -3.24 15.94; H124 10.38 -1.84 16.91; F125 10.04 -1.77 14.90", "the saddle": "O83 13.18 0.90 12.02; O85 11.21 -1.82 12.14; O88 9.45 0.75 12.38; Y95 13.11 -2.98 12.91; Y97 9.71 -3.29 12.88; Y99 7.38 0.07 13.02; Y100 14.95 0.01 13.28; Y103 11.45 0.13 13.23; O115 11.34 2.31 13.76; O118 13.13 -1.09 14.13; C121 11.87 -2.03 15.95; H122 12.83 -1.55 16.09; H123 11.85 -3.03 15.53; H124 11.04 -1.72 16.57; F125 10.37 -1.44 14.66", "the path's end": "O83 13.13 0.86 12.05; O85 11.24 -1.82 12.21; O88 9.52 0.85 12.27; Y95 13.10 -3.03 12.89; Y97 9.69 -3.29 12.88; Y99 7.57 -0.04 13.12; Y100 15.01 0.06 13.18; Y103 11.33 0.17 13.26; O115 11.33 2.32 13.79; O118 13.18 -1.07 14.24; C121 13.31 -1.44 15.61; H122 14.27 -1.11 16.03; H123 13.26 -2.54 15.74; H124 12.50 -1.00 16.22; F125 9.50 -1.00 14.27"}, "run_times": ["search for the step's paths with the learned potential PET-MAD and D3(BJ) (125 atoms): 1,382 s on 16 vCPUs (Intel Xeon).", "starts for a second search with the learned potential PET-MAD and D3(BJ) (125 atoms): 529 s on 8 vCPUs (AMD EPYC).", "searches for saddles and their ends with a learned potential, and not DFT (125 atoms): 41 s on one shared H100.", "r²SCAN+rVV10 relaxation in VASP, with the learned potential PET-MAD choosing the steps, 7 runs (120 to 125 atoms): 587 to 1,598 s each on 32 vCPUs (AMD EPYC, Intel Xeon).", "r²SCAN+rVV10 single point in VASP, after a rough start in RPBE, 10 runs (120 to 125 atoms): 431 to 2,086 s each on 32 vCPUs (AMD EPYC, Intel Xeon).", "r²SCAN+rVV10 relaxation of a molecule in VASP, with the learned potential PET-MAD choosing the steps (5 atoms): 391 s on 8 vCPUs (AMD EPYC).", "r²SCAN+rVV10 single point of a molecule in VASP, after a rough start in RPBE (5 atoms): 122 s on 8 vCPUs (AMD EPYC).", "r²SCAN+rVV10 search for saddles and their ends in VASP, with the learned potential PET-MAD choosing the steps (125 atoms): 46,276 s on 32 vCPUs (AMD EPYC).", "rev-vdW-DF2 single point of a molecule in VASP, after a rough start in RPBE (5 atoms): 35 s on 8 vCPUs (AMD EPYC).", "RPBE single point of a molecule in VASP, after a rough start in RPBE (5 atoms): 16 s on 8 vCPUs (AMD EPYC).", "HSE06-D3(BJ) single point of a molecule in VASP, after a rough start in RPBE (5 atoms): 29 s on 8 vCPUs (AMD EPYC).", "rev-vdW-DF2 single point in VASP, after a rough start in RPBE, 4 runs (120 to 125 atoms): 491 to 713 s each on 16 vCPUs (AMD EPYC, Intel Xeon).", "RPBE single point in VASP, after a rough start in RPBE, 4 runs (120 to 125 atoms): 422 to 539 s each on 16 vCPUs (Intel Xeon).", "HSE06-D3(BJ) single point in VASP, after a rough start in RPBE, 4 runs (120 to 125 atoms): 1,695 to 2,129 s each on 32 vCPUs (AMD EPYC, Intel Xeon).", "r²SCAN+rVV10 force constants by finite differences in VASP, 4 runs (120 to 125 atoms): 12,510 to 26,212 s each on 32 vCPUs (AMD EPYC, Intel Xeon).", "r²SCAN+rVV10 force constants by finite differences in VASP (5 atoms): 581 s on 8 vCPUs (AMD EPYC)."]}